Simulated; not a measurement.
{"material": "amorphous Ni₅₇Zn₄₃", "nominal_atomic_percent": {"Ni": 57.0, "Zn": 43.0}, "how_its_cells_were_made": "The learned potential PET-MAD-S 1.6 cooled 6 melts of about 100 atoms (starting temperature 1300 to 1400 K) at 31 to 96 K/ps, with its pressure corrected to DFT's, to 45% of their starting temperature, and then to 300 K in a few ps. VASP, in r²SCAN at one k-point, without spin, then relaxed each glass's atoms and volume at 0 K. So fast a quench leaves more disorder than a real glass has, and the composition may really crystallise or unmix.", "cell": "Number 1 of 5. One cell's values scatter about the glass's.", "atoms_in_the_cell": {"Ni": 57, "Zn": 43}, "structure": {"method": "A learned potential's quench, relaxed in r²SCAN by VASP.", "cubic_cell_side_angstrom": 10.6, "positions_angstrom": {"Ni": [[10.43, 8.15, 3.91], [10.59, 3.94, 8.87], [8.56, 3.41, 3.93], [2.55, 4.9, 2.67], [0.41, 6.93, 5.89], [2.79, 6.67, 7.24], [5.15, 4.58, 1.86], [4.37, 8.53, 3.26], [7.78, 8.1, 0.31], [2.87, 1.0, 8.81], [2.35, 0.74, 0.94], [5.29, 2.7, 5.93], [3.87, 2.39, 10.45], [4.5, 6.17, 3.68], [4.26, 7.68, 5.64], [7.54, 6.49, 8.94], [1.61, 5.73, 9.13], [5.29, 8.56, 0.72], [3.09, 9.04, 1.17], [1.01, 4.76, 6.85], [8.69, 7.95, 5.69], [4.67, 0.11, 2.27], [10.41, 10.31, 8.31], [3.17, 1.6, 6.59], [3.98, 5.17, 8.7], [1.87, 10.16, 7.21], [7.56, 1.66, 5.27], [0.8, 9.47, 1.47], [6.17, 1.21, 9.38], [0.09, 10.4, 3.49], [6.18, 6.91, 2.1], [6.39, 8.87, 6.61], [6.14, 4.66, 7.9], [0.12, 3.5, 2.82], [7.19, 4.09, 5.74], [6.71, 9.23, 2.65], [1.6, 1.72, 3.04], [2.28, 3.38, 8.8], [7.51, 3.53, 1.75], [1.57, 0.64, 5.15], [9.23, 1.84, 8.47], [3.46, 7.5, 9.57], [3.82, 10.04, 5.52], [3.98, 3.9, 4.28], [1.53, 3.03, 0.84], [9.05, 5.62, 4.98], [0.46, 5.78, 3.68], [10.08, 7.35, 1.58], [5.08, 5.42, 5.86], [5.83, 1.95, 1.22], [1.47, 7.45, 0.21], [5.21, 6.99, 7.82], [10.11, 8.81, 10.17], [2.49, 10.06, 3.23], [8.36, 10.33, 9.52], [8.42, 9.94, 4.43], [9.12, 5.23, 2.51]], "Zn": [[6.01, 2.76, 3.59], [2.5, 5.89, 4.99], [8.17, 0.01, 7.0], [3.79, 6.74, 1.43], [9.98, 1.65, 4.66], [4.61, 2.72, 8.25], [5.99, 10.47, 4.58], [9.53, 5.9, 7.46], [7.18, 6.39, 6.54], [10.41, 1.23, 1.52], [2.02, 8.56, 5.21], [5.91, 3.78, 10.23], [7.13, 2.42, 7.52], [7.82, 1.14, 2.81], [6.34, 7.73, 4.53], [3.91, 9.04, 7.75], [0.68, 1.56, 9.76], [10.4, 9.66, 5.93], [5.53, 6.38, 10.22], [9.7, 3.62, 0.58], [6.76, 10.42, 0.68], [8.11, 1.85, 0.07], [5.4, 0.47, 7.12], [3.14, 4.69, 0.23], [9.45, 3.49, 6.42], [7.71, 5.66, 0.67], [6.84, 5.2, 3.66], [0.77, 5.34, 1.15], [4.36, 10.56, 10.35], [9.86, 6.37, 9.92], [6.27, 8.95, 9.06], [3.63, 2.67, 2.15], [1.87, 7.56, 2.76], [8.32, 7.43, 3.17], [0.84, 1.99, 7.22], [9.02, 9.6, 1.82], [3.81, 1.43, 4.26], [8.76, 8.38, 8.1], [0.9, 7.93, 8.13], [1.53, 3.36, 4.82], [3.27, 4.06, 6.65], [1.85, 9.64, 9.73], [8.24, 4.15, 9.04]]}}, "density": {"method": "The volume that VASP's r²SCAN gave after the learned potential's quench.", "known_error": "Against 31 measured amorphous metals it was 3% high on average, and its root-mean-square error in a change was 9%.", "g_per_cm3": 8.58}, "resistivity": {"method": "Calculated by the Kubo–Greenwood formula, in r²SCAN without spin, by our plane-wave PAW DFT code, at 500 eV on a shifted 3×3×3 mesh. The formula's delta function is broadened to a half-width of 0.1 eV at 1/e of its height. The conductivity is averaged over the axes. The structure is VASP's relaxed one, with no thermal motion, so the temperature enters only by the Fermi function. Spin–orbit coupling, localisation beyond the cell, and a real sample's impurities, voids and surfaces are left out.", "known_error": "It narrowly missed our bar on 93 measured amorphous metals with under 40% of Mn, Fe and Co. It was about 10% low on average, and the root-mean-square error of the logarithm was 26% (32% among films), against 53% for one constant. By a split made afterwards, the 71 that are based on transition metals give 21% against 28%, with 83% of clearly different pairs in the right order, where our bar is 85%. All ten that measure over 300 µΩ cm came out at 0.4 to 0.7 of that. Only one of the 93 held nitrogen, and none was a boride or phosphide of an early transition metal.", "cautions": ["Some of these results are doubtful; see the notes after them."], "at_300_k_microohm_cm": 74.1, "at_other_broadenings_microohm_cm": {"0.05 eV": 69.3, "0.2 eV": 87.4, "0.4 eV": 115.0}, "notes_on_the_results": {"cautions": ["In this cell, the program found no broadening at which the conductivity is level at 300 K.", "Among the 16 checked alloys that were calculated at under 100 µΩ cm, one constant did nearly as well as this method (27% against 24%), and so good a conductor can need a larger cell."]}}, "density_of_states": {"method": "Our sums over the same levels, in r²SCAN without spin, by our plane-wave PAW DFT code, each broadened by exp(−x²/s²) with s = 0.15 eV, and counting both spins.", "known_error": "It wasn't checked against measurements. A measured Sommerfeld coefficient is larger than the bare one, by the electrons' coupling to vibrations and spins.", "at_the_fermi_level_per_ev_and_atom": 0.71}, "run_times": ["r²SCAN ground state and Kubo–Greenwood sums in our DFT code (100 atoms): 233 s on 16 vCPUs (AMD EPYC)."]}